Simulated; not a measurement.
{"material": "amorphous B₃₉Al₃₅Si₂₆ oxide", "family": "silicate glasses and oxynitrides", "design": {"base": "Si", "second": "Al", "second_percent": 35, "third": "B", "third_percent": 39, "fourth": null, "fourth_percent": 0, "nitrogen": 0}, "nominal_atomic_percent": {"Al": 13.31, "B": 14.83, "O": 61.98, "Si": 9.89}, "method": "One cell of this glass, which learned potentials quenched from the melt and DFT then relaxed. One cell's values scatter about the glass's. Springs kept the hot anions from pairing. So fast a quench leaves more disorder than a real glass has, and the composition may really crystallise or unmix. VASP then calculated the cells in r²SCAN+rVV10 at one k-point, without spin. A cell counts as relaxed if no force is over 0.15 eV/Å. A learned potential proposes how the ions follow a strain or a field, and directions in which it slides are pinned. That can leave one cell's modulus a fifth too high. The moduli are Voigt's averages, an upper bound. Neighbours are counted within 1.32 times the cation's usual distance to its three nearest anions, and their means are over the cations. The mean bond length averages each kind of bond's median. The formation energy is from the elements' crystals and molecules, whose runs had their own cutoff and k-meshes, with no correction. The electrons' responses are plain r²SCAN's. The spectrum is of independent electrons on a finer mesh, with the empty bands raised by HSE06's shift. Tauc's line is fitted where α is 30,000 to 200,000 per cm, and no gap is given where it ends well below the cells' lowest transitions. The index is at 633 nm, from ε∞ in a finite field, with that spectrum's dispersion.", "check_against_measurements": {"summary": "Against measurements on dense films and bulk glasses of oxides and oxynitrides, this method's mean error, and its root-mean-square error in a change, were: density 1% low and 5% (45 cases); Young's modulus 18% low and 21% (29 cases); index 1% high and 3% (34 cases); dielectric constant κ 3% low and 37% (76 cases); Tauc gap 13% low and 23% (31 cases, and 1 with no value). Over amorphous materials of all sorts, they were 1% high and 2% for 50 bond lengths, and 1% high and 13% for 53 coordination numbers. No formation energy or thermal conductivity was compared.", "properties": {"density": {"bar": "met", "least_change_taken_as_resolved": "12%"}, "Young's modulus": {"bar": "missed, with an error in a change of 21% (23% among films), against a bar of 11% and 64% for predicting no change", "least_change_taken_as_resolved": "26%"}, "refractive index": {"bar": "missed, with an error in a change of 4.1% among films, against a bar of 3.5% and 19% for predicting no change", "least_change_taken_as_resolved": "7%"}, "dielectric constant κ": {"bar": "missed, with an error in a change of 37% (45% among films), against a bar of 15% and 90% for predicting no change", "least_change_taken_as_resolved": "57%"}, "Tauc gap": {"bar": "missed, with an error in a change of 23%, against a bar of 9% and 39% for predicting no change", "least_change_taken_as_resolved": "26%"}, "mean bond length": {"bar": "missed, with an error in a change of 2.7% among films, against a bar of 2% and 22% for predicting no change", "least_change_taken_as_resolved": "4%"}, "mean coordination number": {"bar": "missed, with an error in a change of 13% (15% among films), against a bar of 10% and 69% for predicting no change", "least_change_taken_as_resolved": "17%"}}}, "atoms_in_the_cell": {"Al": 13, "B": 15, "O": 62, "Si": 10}, "density_g_per_cm3": 2.29, "youngs_modulus_gpa": 45.757, "mean_coordination": 3.579, "mean_bond_length_angstrom": 1.596, "formation_energy_ev_per_atom": -2.826, "static_dielectric_constant": 4.588, "refractive_index": 1.52, "tauc_gap_ev": 6.788, "bulk_modulus_gpa": 37.245, "shear_modulus_gpa": 17.663, "electronic_dielectric_constant": 2.284, "hse06_gap_between_levels_at_gamma_ev": 5.895, "failures": [], "structure_from_the_learned_potential": {"cubic_cell_side_angstrom": 10.918, "positions_angstrom": {"Al": [[3.965, 7.696, 6.34], [3.53, 9.23, 1.185], [4.806, 6.617, 10.482], [8.989, 0.073, 0.653], [8.947, 7.315, 8.455], [8.389, 4.467, 2.778], [9.339, 10.775, 8.668], [1.065, 10.737, 10.244], [2.365, 2.085, 6.431], [3.076, 6.826, 3.382], [4.254, 1.291, 1.589], [5.503, 8.499, 3.667], [2.235, 7.101, 10.162]], "B": [[7.323, 3.974, 9.048], [10.91, 1.951, 7.929], [7.792, 6.664, 4.266], [8.458, 8.681, 10.339], [2.23, 8.897, 8.193], [8.131, 2.843, 6.74], [10.757, 6.308, 6.889], [0.913, 5.543, 4.905], [10.53, 2.711, 2.132], [4.566, 0.082, 9.995], [3.45, 4.776, 6.465], [6.837, 1.316, 1.641], [6.256, 7.134, 7.869], [10.072, 4.241, 5.928], [2.751, 4.335, 9.926]], "O": [[3.168, 9.207, 7.051], [0.723, 2.21, 2.741], [3.482, 6.019, 6.591], [0.76, 6.511, 5.896], [8.434, 5.52, 4.18], [10.184, 10.909, 10.273], [4.333, 10.035, 9.08], [10.649, 8.669, 2.318], [5.675, 6.756, 9.053], [8.373, 7.261, 10.307], [6.635, 9.601, 4.321], [1.6, 1.451, 10.431], [4.498, 2.741, 0.666], [6.201, 6.141, 0.703], [4.066, 7.796, 4.571], [8.956, 9.013, 9.078], [10.551, 2.867, 0.751], [10.488, 2.565, 9.122], [8.022, 10.003, 6.515], [7.557, 6.843, 7.654], [0.875, 10.63, 3.684], [5.561, 7.781, 6.905], [0.927, 2.596, 7.211], [0.116, 4.411, 4.946], [2.294, 7.594, 8.505], [4.88, 8.973, 2.188], [4.232, 10.812, 0.392], [6.57, 6.903, 3.415], [10.007, 5.16, 6.941], [8.167, 7.663, 5.084], [3.266, 5.605, 10.238], [3.686, 7.913, 10.882], [5.851, 1.198, 2.409], [2.358, 8.045, 2.312], [1.468, 4.112, 10.25], [9.376, 9.78, 4.363], [10.525, 7.232, 7.839], [0.834, 7.279, 0.245], [1.876, 5.745, 3.983], [7.4, 1.731, 6.391], [9.425, 3.122, 2.788], [8.668, 5.566, 1.42], [5.077, 1.253, 9.53], [7.678, 0.408, 8.635], [10.382, 0.735, 7.607], [6.116, 3.621, 9.58], [6.604, 4.331, 2.609], [5.559, 10.776, 6.873], [1.691, 9.707, 0.683], [3.439, 3.541, 6.351], [7.737, 1.342, 0.758], [7.809, 3.58, 7.859], [8.038, 4.871, 9.817], [2.258, 1.638, 4.814], [2.935, 0.763, 2.488], [9.736, 0.202, 2.157], [9.168, 3.205, 5.92], [3.557, 3.46, 9.278], [1.545, 9.857, 8.805], [3.2, 0.92, 7.381], [8.131, 9.468, 0.409], [4.307, 5.922, 2.494]], "Si": [[0.582, 2.713, 10.378], [4.829, 2.772, 10.018], [7.103, 0.313, 7.134], [1.683, 1.123, 3.447], [4.112, 10.585, 7.54], [5.87, 5.712, 2.387], [10.381, 10.077, 3.164], [8.016, 9.289, 5.056], [1.018, 8.354, 1.425], [7.837, 5.878, 0.138]]}}, "structure_relaxed_by_dft": {"cubic_cell_side_angstrom": 10.9, "positions_angstrom": {"Al": [[3.965, 7.687, 6.326], [3.533, 9.224, 1.181], [4.803, 6.611, 10.476], [8.966, 0.087, 0.645], [8.926, 7.301, 8.444], [8.384, 4.451, 2.797], [9.306, 10.749, 8.643], [1.058, 10.714, 10.221], [2.36, 2.084, 6.423], [3.083, 6.817, 3.364], [4.246, 1.297, 1.584], [5.504, 8.486, 3.658], [2.233, 7.083, 10.144]], "B": [[7.325, 3.963, 9.034], [10.878, 1.953, 7.902], [7.785, 6.654, 4.28], [8.433, 8.669, 10.321], [2.203, 8.871, 8.17], [8.112, 2.838, 6.721], [10.748, 6.291, 6.887], [0.921, 5.535, 4.884], [10.505, 2.692, 2.136], [4.562, 0.085, 9.973], [3.472, 4.762, 6.471], [6.826, 1.331, 1.645], [6.245, 7.124, 7.858], [10.05, 4.229, 5.9], [2.744, 4.328, 9.913]], "O": [[3.149, 9.189, 7.028], [0.73, 2.204, 2.736], [3.522, 6.004, 6.594], [0.768, 6.499, 5.886], [8.426, 5.506, 4.194], [10.158, 10.88, 10.248], [4.324, 10.014, 9.061], [10.626, 8.662, 2.314], [5.663, 6.751, 9.045], [8.379, 7.243, 10.295], [6.628, 9.595, 4.312], [1.59, 1.447, 10.406], [4.494, 2.747, 0.657], [6.213, 6.133, 0.705], [4.067, 7.781, 4.558], [8.912, 9.002, 9.049], [10.519, 2.844, 0.751], [10.461, 2.566, 9.1], [8.002, 9.987, 6.523], [7.545, 6.805, 7.641], [0.875, 10.613, 3.683], [5.556, 7.799, 6.903], [0.91, 2.599, 7.176], [0.111, 4.41, 4.914], [2.279, 7.568, 8.484], [4.885, 8.952, 2.176], [4.234, 10.799, 0.392], [6.568, 6.891, 3.418], [10.001, 5.137, 6.93], [8.155, 7.656, 5.097], [3.272, 5.591, 10.233], [3.679, 7.906, 10.862], [5.838, 1.211, 2.413], [2.357, 8.042, 2.313], [1.457, 4.109, 10.234], [9.362, 9.775, 4.368], [10.511, 7.211, 7.843], [0.834, 7.262, 0.248], [1.892, 5.735, 3.972], [7.368, 1.729, 6.378], [9.396, 3.09, 2.794], [8.674, 5.558, 1.445], [5.073, 1.257, 9.504], [7.651, 0.418, 8.632], [10.335, 0.739, 7.582], [6.102, 3.632, 9.546], [6.603, 4.316, 2.608], [5.535, 10.762, 6.856], [1.686, 9.696, 0.679], [3.434, 3.528, 6.35], [7.715, 1.354, 0.751], [7.813, 3.564, 7.849], [8.046, 4.839, 9.826], [2.277, 1.636, 4.805], [2.932, 0.748, 2.474], [9.71, 0.208, 2.151], [9.141, 3.196, 5.884], [3.541, 3.451, 9.248], [1.518, 9.832, 8.785], [3.171, 0.914, 7.384], [8.111, 9.458, 0.413], [4.311, 5.921, 2.469]], "Si": [[0.572, 2.712, 10.359], [4.823, 2.778, 9.986], [7.075, 0.317, 7.127], [1.689, 1.118, 3.443], [4.089, 10.56, 7.521], [5.877, 5.704, 2.381], [10.36, 10.066, 3.163], [8.003, 9.281, 5.059], [1.017, 8.344, 1.424], [7.851, 5.86, 0.151]]}}, "run_times": ["melt and quench on the learned potential PET-MAD-S 1.6 (with VASP's single points, to correct its pressure), 6 runs (97 to 100 atoms): 5,752 to 6,289 s each on 4 vCPUs (AMD EPYC).", "r²SCAN+rVV10 relaxation in VASP, 6 runs (97 to 100 atoms): 186 to 2,782 s each on 16 vCPUs (AMD EPYC, Intel Xeon).", "r²SCAN response to a field in VASP, 4 runs (100 atoms): 625 to 1,537 s each on 16 vCPUs (AMD EPYC, Intel Xeon).", "r²SCAN response to a field in VASP (again, by damped steps, as the Born charges had missed their sum rule) (100 atoms): 1,757 s on 16 vCPUs (AMD EPYC).", "r²SCAN+rVV10 force constants in VASP, 4 runs (100 atoms): 413 to 682 s each on 16 vCPUs (AMD EPYC).", "r²SCAN+rVV10 elastic constants in VASP, 6 runs (97 to 100 atoms): 541 to 1,344 s each on 16 vCPUs (AMD EPYC, Intel Xeon).", "HSE06 levels in VASP, 4 runs (100 atoms): 74 to 182 s each on 16 vCPUs (AMD EPYC, Intel Xeon).", "r²SCAN optical spectrum in VASP, 4 runs (100 atoms): 329 to 672 s each on 16 vCPUs (AMD EPYC, Intel Xeon)."]}